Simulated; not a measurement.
{"formula": "CaZn2P2", "space_group": "P-3m1", "property": "the gap in a hybrid made for molecules, with unscreened exchange at long range", "method": {"name": "a long-range corrected hybrid, starting from the crystal as relaxed in r²SCAN", "program": "dft", "settings": {"hybrid": "CAM-B3LYP"}, "run_in": "CAM-B3LYP", "as_run": ["The DFT code calculated the crystal as relaxed in r²SCAN, with no atom moved, in CAM-B3LYP, which has 19% exact exchange at short range and 65% at long range, with parameters fitted to molecules."], "in_general": "CAM-B3LYP (Yanai et al., 2004) and LC-ωPBE (Vydrov and Scuseria, 2006) lack a crystal's screening. Spin–orbit coupling and zero-point motion are left out. Allowing for those, in our tests CAM-B3LYP's gaps were 1 to 3 eV too wide in semiconductors and main-group oxides, and LC-ωPBE's 4 to 5, reaching 5 and 7 with partly filled d shells. CAM-B3LYP was within about 1 eV in alkali halides and alkaline-earth fluorides. The DFT code gives the levels and the moments. Our own scripts find the band edges, taking levels between the k-mesh's points from a like hybrid of shorter range."}, "notes": ["The DFT code calculated the crystal as relaxed in r²SCAN, with no atom moved, in CAM-B3LYP, which has 19% exact exchange at short range and 65% at long range, with parameters fitted to molecules."], "structure": {"cell": {"a": 4.013, "c": 6.812}, "sites": [["Ca", "1a", 0, 0, 0], ["Zn", "2d", "1/3", "2/3", 0.3668], ["P", "2d", "1/3", "2/3", 0.7367]], "relaxed_in": "r²SCAN", "starting_structure": "a measured one from the Crystallography Open Database"}, "values": {"band_gap_by_CAM-B3LYP_in_eV": 4.04}, "notes_on_the_results": {"notes": ["Band gap (CAM-B3LYP): 4.04 eV, indirect, from Γ to M. The least direct gap is 4.33 eV, at Γ. r²SCAN's own gap is 1.12 eV, and its least direct gap is 1.43 eV."]}, "run_times": {"this_calculation": ["CAM-B3LYP single point (5 atoms, 196 k-points): 14 s on 16 vCPUs (AMD EPYC).", "The DFT code, double-range-separated hybrid single point with band energies (5 atoms, 196 k-points, bands at 3 k-points): 54 s on 16 vCPUs (AMD EPYC).", "Together these used 18 vCPU-minutes."]}}